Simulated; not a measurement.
{"step": "Al(C2H5)2Cl* → Al(C2H5)2* + Cl*", "face": "NiAl(100)", "about": "Part of a network of reactions for the thermal atomic layer deposition of NiAl on itself. The slab was cut from the crystal at rev-vdW-DF2's lattice (a = 2.881 Å), and is 8.6 Å thick, with its lowest 57% of atoms held and Al outermost. In rev-vdW-DF2 its surface energy is 26% above that of the lowest face that was tried, (110), at chemical potentials midway between those of the film's equilibria with its two neighbouring solids. In rev-vdW-DF2's tests of this slab with Cl, CO and an adatom, a finer k-mesh than the energies' moved an energy of adsorption by up to 0.02 eV (1.4%), a wider cell (where the site was the same) by 0.007 eV (0.4%), and more held layers by 0.03 eV (1.9%), where the percentages are of those energies' mean size.", "method": "Plane-wave PAW DFT in our DFT code. rev-vdW-DF2 made the structures and vibrations, from starts that learned potentials proposed, and r²SCAN+rVV10, optB88-vdW and RPBE are single points on those structures. optB88-vdW is close kin to rev-vdW-DF2, so their agreement shows little, and RPBE has no dispersion, so it binds large fragments too weakly. A star marks what is adsorbed. Each fragment is alone in its cell on a clean face, where a film that grows is crowded and rough. Energies are electronic, with no zero-point energy unless they say so. The slab is Al48Ni36, with its lowest 48 atoms held, in a cell of 1.00 nm² by 27.5 Å, with a dipole correction. Its k-mesh is 2×2 shifted for structures and 3×3 shifted for energies, which are extrapolated from a Gaussian smearing of 0.2 eV. Each energy had a search for lower electronic states. rev-vdW-DF2's also tested for a magnet, and the other methods have spin only where it found one. Wavenumbers are with the slab held still, so by the reduced mass the stretch of a bond to one of its atoms is too low, by up to about half where that atom is much the lighter. Reactants and products are each at their lowest found, and apart, from runs that aren't among those timed here. Free molecules and solids were relaxed in rev-vdW-DF2 too, in cells and meshes of their own, and each method has one cutoff for them and the slab. Atoms count as bonded within 1.22 times the sum of their covalent radii plus 0.1 Å, and hollows of different stacking aren't told apart.", "search": "The learned potential PET-MAD began 18 scans and 40 guesses with the bonds half made, and refined the lowest, which it also tried at 24 other places. Another learned potential climbed from 32 copies of the lowest tops. DFT tried 4 of the lowest paths, and a lower one may exist. Moves between sites and conformers are taken to be faster than the step. One calculator jumped between all these structures, which is the likely cause of any warning on its trajectory's energy.", "known_errors": ["Against 15 barriers of small molecules on Ru, Rh, Ir and NiAl, derived from measurements (three are those of functionals that match molecular beams, one of them RPBE), the mean absolute error was 0.41 eV (46% of the mean size) in rev-vdW-DF2, 0.50 (55%) in r²SCAN+rVV10, 0.35 (39%) in optB88-vdW and 0.16 (18%) in RPBE. On average rev-vdW-DF2 put the 7 from the gas 0.56 eV (77%) too low, the 5 splittings on the surface 0.29 eV (31%) too low and the 3 recombinations 0.28 eV (22%) too high. In rev-vdW-DF2, 29 differences between them of over 0.2 eV (0.87 on average) were 58% off, and 86% had the right sign. So rev-vdW-DF2 missed our pass mark (0.2 eV and 25%, with differences under 50% off and 85% right in sign). RPBE met it. Trends between faces are barely tested. No measured case had a halogen, a precursor or a large ligand, or was on Mo or a silicide.", "In all 26 whole reactions that were checked against tabulated enthalpies (of metal halides, carbonyls and RuO₄), all four methods put the way from the gaseous precursor to the film too far uphill, by a mean 1.6 to 1.9 eV a molecule (47% to 57% of the mean size). Their spread doesn't show this error, and how it's shared among the steps is unknown.", "A random 162 steps were searched again on PET-MAD alone, about three times as hard and from another seed. In rev-vdW-DF2 its top was over 0.1 eV lower (about 14% of a typical barrier) in 24, and that much higher in 11. Only 10 of the lower ones were converged saddles that lead to the products, and those were at most 0.5 eV lower.", "As a test of the program alone, VASP made r²SCAN+rVV10 single points on the same structures for 1099 steps of smaller fragments without spin. Its barriers differed from our DFT code's by a mean 0.004 eV (0.6% of their mean size), and by at most 0.03."], "outcome": "The top is a saddle that was converged on DFT's forces, with a negative curvature along its mode. DFT relaxations from its two sides gave the structures before and after it. Those could stop at 0.05 eV/Å, so either may be a shelf and no true minimum.", "top_above_the_reactants_eV": {"rev-vdW-DF2": 0.14, "r²SCAN+rVV10": 0.17, "optB88-vdW": 0.14, "RPBE": 0.12, "range": "0.05 eV, 35% of their mean size (0.03 eV without RPBE)"}, "top_above_the_free_molecule_eV": {"rev-vdW-DF2": -1.95, "r²SCAN+rVV10": -2.1, "optB88-vdW": -2.0, "RPBE": -0.85, "range": "1.25 eV, 72% of their mean size (0.15 eV without RPBE)", "signs": "agree"}, "reaction_energy_eV": {"rev-vdW-DF2": -0.26, "r²SCAN+rVV10": -0.29, "optB88-vdW": -0.21, "RPBE": -0.33, "range": "0.12 eV, 44% of their mean size (0.08 eV without RPBE)", "signs": "agree"}, "rates": {"about": "By transition-state theory, at kT/h over the highest in free energy of the top and the two sides, with no tunnelling, diffusion or count of equivalent paths. Where two fragments meet, a constant is per site, and is to be multiplied by both coverages. The adsorbate's atoms vibrate harmonically on a rigid slab, with imaginary modes and those under 50 cm⁻¹ raised to that, which understates the entropy of what is loosely bound.", "°C": [200, 300, 400], "forward": {"rev-vdW-DF2_zero_point_change_to_the_top_eV": -0.01, "rev-vdW-DF2_prefactor_over_the_top_at_300_°C_per_s": "4.2e+12", "log10_rate_constant_per_s": {"rev-vdW-DF2": [11.2, 11.5, 11.6], "r²SCAN+rVV10": [10.9, 11.2, 11.4], "optB88-vdW": [11.2, 11.4, 11.6], "RPBE": [11.5, 11.7, 11.9], "range": [0.6, 0.5, 0.5], "range_without_RPBE": [0.3, 0.3, 0.2]}}, "backward": {"rev-vdW-DF2_zero_point_change_to_the_top_eV": 0.01, "rev-vdW-DF2_prefactor_over_the_top_at_300_°C_per_s": "2.5e+12", "log10_rate_constant_per_s": {"rev-vdW-DF2": [8.1, 8.8, 9.3], "r²SCAN+rVV10": [7.4, 8.3, 8.9], "optB88-vdW": [8.5, 9.2, 9.7], "RPBE": [7.5, 8.4, 9.0], "range": [1.1, 0.9, 0.8], "range_without_RPBE": [1.1, 0.9, 0.8]}}, "from_the_gas": {"about": "Of an ideal gas that is trapped at every collision, and then either leaves or takes this step, on 15 sites a nm².", "collisions_per_site_and_s_at_10_Pa": [7400.0, 6700.0, 6200.0], "log10_chance_per_collision": {"rev-vdW-DF2": [0.0, 0.0, 0.0], "r²SCAN+rVV10": [0.0, 0.0, 0.0], "optB88-vdW": [0.0, 0.0, 0.0], "RPBE": [0.0, 0.0, 0.0], "range": [0.0, 0.0, 0.0], "range_without_RPBE": [0.0, 0.0, 0.0]}}}, "in_rev-vdW-DF2": {"apart": {"Al(C2H5)2Cl*": "Al to 2 Al; C to 1 Al; Cl to 1 Al", "Al(C2H5)2*": "Al to 4 Al; C to 1 Al", "Cl*": "Cl to 2 Al"}, "along_the_path": {"before": {"eV_against_the_top_on_the_structures_mesh": -0.15, "parting_Al1–Cl16_Å": 2.4, "bonded": "Al to 2 Al; C to 1 Al; Cl to 1 Al"}, "top": {"eV_against_the_top_on_the_structures_mesh": 0.0, "parting_Al1–Cl16_Å": 3.1, "bonded": "Al to 2 Al; C to 1 Al; Cl to 1 Al"}, "after": {"eV_against_the_top_on_the_structures_mesh": -0.35, "parting_Al1–Cl16_Å": 4.63, "bonded": "Al to 4 Al; C to 1 Al; Cl to 1 Al"}}, "at_the_top": {"bonds_to_the_slab_Å": {"Al1–Al(s)": [2.49, 2.84], "C9–Al(s)": [2.24], "Cl16–Al(s)": [2.24]}, "own_bonds_Å": {"Al1–C2": 1.98, "C2–C5": 1.54, "Al1–C9": 2.15, "C9–C12": 1.54}, "bader_charge_e": "not given, as its basins were doubtful", "work_function_eV": {"clean": 4.22, "with_it": 4.08}, "largest_move_of_a_slab_atom_Å": 0.17, "wavenumbers_cm-1": "88i 44 59 65 73 84 93 106 122 151 191 211 249 261 281 284 385 483 583 606 873 899 930 941 971 979 1160 1171 1192 1212 1361 1363 1364 1390 1429 1443 1443 1453 2814 2849 2917 2917 2925 2954 2973 2981 2987 3003", "structure_Å": "Al1 0.00 0.00 2.22; C2 -0.30 0.68 4.05; H3 0.51 1.38 4.32; H4 -0.24 -0.15 4.76; C5 -1.66 1.39 4.16; H6 -1.84 1.79 5.17; H7 -1.74 2.24 3.46; H8 -2.49 0.71 3.92; C9 1.50 -1.54 2.36; H10 1.85 -2.49 1.90; H11 0.70 -1.96 3.00; C12 2.65 -0.97 3.20; H13 2.37 -0.06 3.75; H14 3.00 -1.70 3.95; H15 3.51 -0.71 2.57; Cl16 -2.22 -2.15 2.33; Al(s) -0.97 0.26 -0.06; Al(s) 1.39 -1.34 0.13; Al(s) -2.47 -2.20 0.10"}}, "notes": ["No barrier was sought between the gas and its adsorbed state."], "run_times": ["a search for a fragment's poses with the learned potential PET-MAD (100 atoms): 1,105 s on 16 vCPUs (AMD EPYC).", "a search for a step's saddles with the learned potential PET-MAD (100 atoms): 676 s on 16 vCPUs (AMD EPYC).", "rev-vdW-DF2 search for a saddle and its ends in our DFT code, with the learned potential PET-MAD choosing the steps, 2 runs (100 atoms): 519 to 2,373 s each on 16 vCPUs (Intel Xeon).", "rev-vdW-DF2 relaxation of a slab in our DFT code (84 atoms): 53 s on 16 vCPUs (Intel Xeon).", "rev-vdW-DF2 single point on a slab in our DFT code, with a search for lower electronic states, 3 runs (84 to 100 atoms): 37 to 256 s each on 16 vCPUs (AMD EPYC, Intel Xeon).", "r²SCAN+rVV10 single point on a slab in our DFT code, with a search for lower electronic states, 2 runs (84 to 100 atoms): 130 to 338 s each on 16 vCPUs (AMD EPYC, Intel Xeon).", "optB88-vdW single point on a slab in our DFT code, with a search for lower electronic states, 2 runs (84 to 100 atoms): 73 to 117 s each on 16 vCPUs (Intel Xeon).", "RPBE single point on a slab in our DFT code, with a search for lower electronic states, 2 runs (84 to 100 atoms): 44 to 53 s each on 16 vCPUs (AMD EPYC, Intel Xeon).", "searches for saddles and their ends with a learned potential, and not DFT (100 atoms): 11 s on one shared H100.", "rev-vdW-DF2 force constants of an adsorbate by finite differences in our DFT code, 3 runs (100 atoms): 357 to 1,587 s each on 16 vCPUs (AMD EPYC, Intel Xeon)."]}